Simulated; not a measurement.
{"property": "XPS core-level shifts at a defect", "host": "4H-SiC", "formula": "SiC", "space_group": "P6_3mc", "defect": "B on a site of C next to Ga on a site of Si", "symbol": "B_C–Ga_Si(0)", "charge": 0, "series": ["Core-level shifts of Ga in 4H-SiC", "Core-level shifts of the host's atoms around a guest on a site of C next to Ga on a site of Si in 4H-SiC"], "method": "Every value is calculated by DFT, and not measured, in the plane-wave PAW program VASP 6.6.1. The cell has 160 sites, on a lattice from r²SCAN in our DFT code, with one mean-value k-point, a cutoff of 410 eV, a finer grid for the density than usual and the PAW files B_GW, C, Ga_d_GW and Si_GW. The start is the lowest state of this charge in an earlier search of many sites, shapes and spins, in r²SCAN and HSE06. Its relaxation is in the meta-GGA r²SCAN, as a closed shell. That state's bonds, charges and core levels are used to choose at most three atoms, within 5.5 Å of the defect. On that structure, r²SCAN, the screened hybrid HSE06 and the GGA PBEsol give each one's binding energy as the difference of two total energies (ΔSCF), without and with a whole core hole. Its electron leaves the cell, the valence electrons relax, and the atoms and the other core electrons are held. The hole has no spin, and there is no spin–orbit coupling. Such an energy holds a constant of the PAW file, so only its shift is given, from a reference in the same supercell. Our own code aligns each cell with the perfect one by its far atoms' core levels, and takes out the potential of a charged defect's images, as Kumagai and Oba's point charges (Phys. Rev. B 89, 195205) in the crystal's calculated static permittivity. Bader charges are from critic2, with the smooth valence density summed in the whole density's basins, so they can differ from all-electron ones. The warm-ups start from neutral atoms' density, which in a charged cell draws a harmless warning from VASP's mixer (BRMIX).", "definitions": "A positive shift is to a higher binding energy. It's that between two peaks of one sample, with one Fermi level, in the limit of few defects. A defect that moves the Fermi level also moves all the peaks together, which isn't counted. A charged defect's own potential is counted, with no screening by free carriers or by a nearby defect of the other sign. The initial-state part is from the Kohn–Sham core level in the ground state, and the screening part is the rest, which is negative where the electrons screen the hole better than at the reference. The final state is the one that an SCF with a closed shell reached, and there are no satellites, widths or intensities. Few atoms lie beside a dilute defect, so a shift doesn't show that its peak could be seen. A small v is a vacancy.", "lab_check": "This method missed its lab check, whose mark was a mean miss of 25%. On 36 shifts of a host's atom with one or two known bonds changed, r²SCAN's mean miss was 0.63 eV, or 56% of the measured shifts' mean size (59% in HSE06 and 52% in PBEsol). Of the 34 that were measured at 0.3 eV or more, it gave 33 the right sign and 1 almost no shift, but it gave the smaller shift of Si–H in silicon the wrong sign. All are lines of O, C, Si, Ge or As, so no metal's line was checked, and none was measured at a lone defect in a bulk crystal. They are of the same bond at a surface, at an interface or in a film, where its strain, screening and charge differ. Our shift was too large in 13 of the 14 where our defect was charged (mostly O–H), and too small in 15 of the 22 where it was neutral. On 6 shifts between two forms of a guest, mostly in heavily doped or implanted samples, r²SCAN's mean miss was 2.55 eV (89%), with every sign right. Most of that miss is from two shifts in SiO₂ between forms of opposite charge, which it made about 2.5 times too large.", "known_error": "In our tests in r²SCAN, a cell about twice as large moved 35 shifts at 16 charged defects by a mean 0.02 eV (1.5% of their mean size) and at most 0.08, and 12 shifts at 6 neutral ones by a mean 0.04 eV (6%) and at most 0.15, at a deep defect in silicon. A cutoff of 600 eV with harder PAW files for the light elements moved 20 shifts by a mean 0.01 eV (0.7%). Like atoms' core levels in the perfect cells differ by up to 0.04 eV, and mostly by under 0.01, so a shift of under 0.1 eV means little. Searching 61 defects again, with three times the random moves, found a lower state at 7 of their 183 stable charges (4%).", "notes": ["In our test on one pair of gas molecules, the frozen core of this PAW file for B made the B 1s shift 7% larger than all-electron ΔSCF's in PySCF.", "In our tests on a few gas molecules, the frozen core of this PAW file for Si made Si 2p shifts about 10% larger than all-electron ΔSCF's in PySCF with bonds to F or Cl, and about 20% with bonds to O."], "lines": [{"line": "B 1s", "atom": "B1", "which": "the defect's own B", "neighbours_in_r²SCAN": "3 Si at 1.92 Å and 1 Ga at 2.30 Å", "Bader_charge_in_r²SCAN_e": -1.99, "against": "the line of B_Si(-1) in the same crystal", "no_value": {"r²SCAN": "With the core hole, the far atoms feel about half of the usual charge or less, by a rough test of ours. So unless a filled defect level is only polarised, the valence band may have given the defect much of an electron, leaving a hole spread over the cell, whose energy this cell can't give."}}, {"line": "Ga 2p", "atom": "Ga2", "which": "the defect's own Ga", "neighbours_in_r²SCAN": "3 C at 1.96 Å and 1 B at 2.30 Å", "Bader_charge_in_r²SCAN_e": 1.15, "against": "the line of Ga_Si(-1) in the same crystal", "shift_eV": {"r²SCAN": 1.04, "HSE06": 1.21, "PBEsol": 0.93}, "agreement_between_methods": "The three methods agree on the sign. They span 0.28 eV, or 26% of their mean size.", "parts_in_r²SCAN_eV": {"initial_state": 1.28, "screening": -0.24}, "alignment_and_images_included_in_r²SCAN_eV": 0.33, "reference_sites_in_r²SCAN": [{"neighbours": "4 C at 2.00 to 2.01 Å", "Bader_charge_e": 1.25}]}, {"line": "Si 2p", "atom": "Si3", "which": "the Si whose bonds the defect changes most, or one of several such, which is on or near a site of its own, 1.9 Å from the nearest part of the defect", "neighbours_in_r²SCAN": "3 C at 1.87 to 1.91 Å and 1 B at 1.92 Å", "Bader_charge_in_r²SCAN_e": 2.65, "against": "the line of Si on the same kind of site in the perfect crystal", "shift_eV": {"r²SCAN": -0.59, "HSE06": -0.53, "PBEsol": -0.57}, "shift_from_the_mean_line_of_all_its_sites_eV": {"r²SCAN": -0.61, "HSE06": -0.55, "PBEsol": -0.59}, "agreement_between_methods": "The three methods agree on the sign. They span 0.06 eV, or 11% of their mean size.", "parts_in_r²SCAN_eV": {"initial_state": -0.49, "screening": -0.1}, "alignment_and_images_included_in_r²SCAN_eV": -0.02, "reference_sites_in_r²SCAN": [{"is_this_atom's": true, "share": 0.5, "neighbours": "4 C at 1.88 to 1.89 Å", "Bader_charge_e": 2.77, "shift_from_the_mean_eV": -0.02}, {"share": 0.5, "neighbours": "4 C at 1.89 to 1.90 Å", "Bader_charge_e": 2.76, "shift_from_the_mean_eV": 0.02}]}], "structure_in_r²SCAN": {"shape": "One B lies on a 4-fold site of C, with 3 Si at 1.92 Å and 1 Ga at 2.30 Å. One Ga lies on a 4-fold site of Si, with 3 C at 1.96 Å and 1 B at 2.30 Å. Those two atoms are 2.30 Å apart. The site of C that holds B is of kind 2 of 2, which has 4 Si at 1.89 Å in the perfect crystal. The site of Si that holds Ga is of kind 2 of 2, which has 4 C at 1.89 to 1.90 Å in the perfect crystal.", "largest_force_eV_per_Å": 0.02, "triplet_above_the_closed_shell_at_this_structure_and_k_point_eV": 0.64, "nearest_and_most_shifted_atoms": {"columns": "atom, x, y and z (Å from the defect's middle), Bader charge (e), and initial-state shift (eV; B 1s, C 1s, Ga 2p and Si 2p) from its own site in the perfect crystal, or for one of the defect's own atoms from its reference", "rows": ["B1 -0.004 -1.082 -0.391 -1.99 -1.19", "Ga2 0.005 1.082 0.391 +1.15 +1.28", "Si3 -0.004 -0.807 -2.292 +2.65 -0.49", "Si4 -1.635 -1.738 0.386 +2.63 -0.46", "Si5 1.632 -1.725 0.393 +2.62 -0.41", "C6 1.643 1.849 -0.351 -2.48 -0.06", "C7 0.000 0.921 2.341 -2.48 -0.08", "C8 -1.642 1.843 -0.354 -2.46 +0.03", "C9 1.540 -3.517 -0.301 -2.68 +0.32", "C10 -1.553 -3.522 -0.299 -2.71 +0.19", "C11 -0.003 -2.632 -2.841 -2.71 +0.16", "Si12 1.553 3.601 0.326 +2.76 +0.03", "Si13 -1.552 3.601 0.329 +2.75 +0.09", "Si14 1.547 1.814 2.875 +2.78 -0.06", "Si15 -1.549 1.813 2.874 +2.78 -0.05", "Si16 3.111 0.942 0.333 +2.78 -0.12", "Si17 1.557 1.831 -2.208 +2.79 -0.13", "C18 -3.090 4.494 -0.304 -2.74 +0.13"]}, "references": {"B_Si(-1)": "One B lies on a 4-fold site of Si, with 4 C at 1.77 to 1.78 Å. The site of Si that holds B is of kind 2 of 2, which has 4 C at 1.89 to 1.90 Å in the perfect crystal.", "Ga_Si(-1)": "One Ga lies on a 4-fold site of Si, with 4 C at 2.00 to 2.01 Å. The site of Si that holds Ga is of kind 2 of 2, which has 4 C at 1.89 to 1.90 Å in the perfect crystal."}, "primitive_cell_Å": ["3.0779 0.0000 0.0000", "-1.5390 2.6655 0.0000", "0.0000 0.0000 10.0772"], "supercell_matrix": [[0, 4, 0], [2, -1, -1], [-5, -2, 0]], "nearest_image_Å": 12.3}, "run_times": ["r²SCAN relaxation in VASP, with core levels and a triplet's single point, 3 runs (160 atoms): 367 to 826 s each on 16 vCPUs (AMD EPYC).", "r²SCAN relaxation of the perfect cell in VASP, with core levels (160 atoms): 178 s on 16 vCPUs (AMD EPYC).", "r²SCAN single point in VASP, and its Bader charges in critic2, 4 runs (160 atoms): 277 to 429 s each on 16 vCPUs (AMD EPYC, Intel Xeon).", "r²SCAN single points without a core hole and with each, in VASP, from a semilocal warm-up, 5 runs (160 atoms): 207 to 649 s each on 16 vCPUs (AMD EPYC, Intel Xeon).", "HSE06 single point without a core hole, in VASP, from a semilocal warm-up, 3 runs (160 atoms): 517 to 952 s each on 16 vCPUs (AMD EPYC, Intel Xeon).", "HSE06 single point with a core hole, in VASP, from a semilocal warm-up, 7 runs (160 atoms): 405 to 798 s each on 16 vCPUs (AMD EPYC, Intel Xeon).", "PBEsol single points without a core hole and with each, in VASP, from a semilocal warm-up, 4 runs (160 atoms): 139 to 406 s each on 16 vCPUs (AMD EPYC).", "PBEsol single point without a core hole, in VASP, from a semilocal warm-up (160 atoms): 79 s on 16 vCPUs (AMD EPYC)."]}